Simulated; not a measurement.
{"formula": "Zn2Ga6Al3", "space_group": "R-3m", "property": "plasma frequency and Fermi velocity", "method": {"name": "r²SCAN", "program": "The DFT code and BoltzTraP2 26.3.1", "known_error": "In our tests on 28 metals, its plasma frequencies missed the measured ones by 13% in the median and were mostly too high, most of all in the magnets Fe and FeSn, at 1.7 and 2.6 times the measured."}, "notes": ["BoltzTraP2 interpolated the bands from 2312 irreducible k-points. The sums over the Fermi surface are at 300 K, without spin–orbit coupling. The plasma frequency is Drude's, unscreened. All electrons are taken to have one mean free path λ, which isn't calculated. Correlations that make electrons heavier are left out."], "values": {"plasma_frequency_eV": 9.15, "rms_fermi_velocity_1e5_m_per_s": 12.4, "resistivity_times_mean_free_path_1e-16_ohm_m2": 7.77, "lowest_plasma_frequency_eV": 7.35, "highest_plasma_frequency_eV": 9.93, "resistivity_times_mean_free_path_along_best_axis_1e-16_ohm_m2": 6.75, "resistivity_times_mean_free_path_along_worst_axis_1e-16_ohm_m2": 11.1}, "structure": {"cell": {"a": 3.032, "c": 69.139}, "sites": [["Zn", "6c", 0, 0, 0.4553], ["Ga", "6c", 0, 0, 0.0924], ["Ga", "6c", 0, 0, 0.1819], ["Ga", "6c", 0, 0, 0.3643], ["Al", "3a", 0, 0, 0], ["Al", "6c", 0, 0, 0.2716]], "relaxed_in": "r²SCAN", "starting_structure": "a calculated one from the Alexandria database"}, "ground_state": {"method": "r²SCAN", "program": "dft", "energy_above_hull_meV_per_atom": 103, "magnetic_order": "none"}, "notes_on_the_results": {"notes": ["The plasma frequency is 9.93 eV in the ab plane and 7.35 along c, with a root mean square of 9.15. On their own k-mesh, these sums have 0.35 states per eV and atom at the Fermi level.", "The resistivity times λ is 6.75 × 10⁻¹⁶ Ω m² in the ab plane and 11.1 along c, with a harmonic mean of 7.77."]}, "run_times": {"this_property": ["r²SCAN single point with band energies (11 atoms, 361 k-points, bands at 60 k-points): 17 s on 4 vCPUs (AMD EPYC).", "r²SCAN single point with band energies, 9 runs (11 atoms, 361 k-points): from 10 s (bands at 120 k-points) to 47 s (bands at 1,156 k-points) on 16 vCPUs, summing to 3.6 min.", "BoltzTraP2, band interpolation and Boltzmann transport, 5 runs (11 atoms, 12 bands): from 16 s (60 irreducible k-points) to 49 s (2,312 irreducible k-points) on 4 vCPUs (AMD EPYC), summing to 2.1 min.", "Together these used 67 vCPU-minutes."]}}